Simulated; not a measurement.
{"formula": "Fr2WOCl5", "space_group": "I4mm", "property": "band gap", "method": {"name": "HSE06, without phonons or spin–orbit coupling", "program": "dft", "known_error": "In our one test on a magnet of a 4d or 5d metal HSE06's gap was about 2 eV wider than the measured one, and in 44 magnetic insulators of 3d metals it missed by 0.7 eV on average."}, "notes": ["Whether the gap is direct is judged in the zone of the magnetic cell, which is twice as large as the crystal's primitive cell and folds its bands.", "Excitations within a partly filled d shell can absorb light far below this gap.", "Spin–orbit coupling, which is left out, may change this gap.", "An atomic sphere holds only a third to three quarters of a 4d or 5d ion's spin.", "The remaining notes are on the crystal's structure and ground state.", "Nearly all the compounds of Fr from which the hull is built are copies of like elements' compounds, so a missing competing phase is likelier than usual.", "The magnetic orders were compared without spin–orbit coupling, which is strong on W, and can change which is lowest.", "r²SCAN+U+rVV10 can choose the wrong magnetic order, or give one to a crystal that really has none.", "A U can give moments to a compound with one d electron that really has none, as it does the metal SrVO₃, and VO₂, whose ions really pair."], "caution": "The crystal's structure or ground state is in some doubt; see the notes after the results.", "structure": {"cell": {"a": 7.182, "c": 10.484}, "sites": [["Fr", "4b", 0, 0.5, 0], ["W", "2a", 0, 0, 0.2301], ["O", "2a", 0, 0, 0.0675], ["Cl", "2a", 0, 0, 0.4744], ["Cl", "8c", 0.2363, 0.2363, 0.2504]], "relaxed_in": "r²SCAN+U+rVV10 (U = 3 eV on W)", "starting_structure": "a guess, made by putting other elements into another crystal's structure, with its cell estimated from like compounds, by learned potentials and a fit to DFT's volumes"}, "values": {"band_gap_eV": 2.7, "gap_type": "indirect", "least_direct_gap_eV": 2.76, "band_gap_with_spin_orbit_eV": null, "sizes_of_the_largest_moments_within_atomic_spheres_μB": {"W": 0.31}}, "ground_state": {"method": "r²SCAN+U+rVV10", "program": "dft", "energy_above_hull_meV_per_atom": 0, "band_gap_eV": 2.95, "band_gap_with_spin_orbit_eV": 2.84, "magnetic_order": "antiferromagnetic"}, "notes_on_the_results": {"notes": ["HSE06 with spin–orbit coupling isn't set up here for magnets. The change that the coupling makes in r²SCAN+U+rVV10 would leave a gap of 2.58 eV, but what it does to this partly filled shell there needn't hold in HSE06.", "The remaining notes are on the crystal's structure and ground state.", "The gap in r²SCAN+U+rVV10 may be too narrow, but a U on Mo or W can also open a gap in a crystal that is really a metal."]}, "run_times": {"this_property": ["HSE06 single point with band energies, 2 runs (18 atoms, 8 k-points, bands at 3 k-points, spin-polarised): 29 to 42 s each on 32 vCPUs (Intel Xeon).", "PBEsol+U single point, 2 runs (18 atoms, 4 k-points, spin-polarised): 17 to 20 s each on 4 vCPUs (Intel Xeon).", "PBEsol+U search for the lowest filling of the orbitals (18 atoms, 4 k-points, spin-polarised, light settings): 30 s on 4 vCPUs (Intel Xeon).", "Together these used 42 vCPU-minutes."]}}